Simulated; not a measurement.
{"material": "amorphous SiO₂/largely crystalline HfO₂ with an oxide layer of 75% Al and 25% Ag", "family": "dipole layers between amorphous silica and largely crystalline hafnia", "design": {"dopant": "Al", "codopant": "Ag", "share": 25}, "added_cations_1e14_per_cm2": {"Ag": 1.81, "Al": 5.44}, "method": "Learned potentials made this structure. NEP89 quenched the two films, and PET-MAD relaxed them, and then, with every mass set to 25 u, melted the middle of the stack at 5000 K, held it at 3200 K for 4.5 ps, cooled it to 1400 K in 9 ps and then to 100 K, and relaxed it. r²SCAN at 500 eV (PAW, Γ point, dipole correction) then relaxed it for up to 12 steps, towards 0.12 eV/Å. Atoms tagged 0 stayed where the potentials put them, and those tagged 2 moved as one body. The undoped stacks' and crystalline oxides' values were calculated beforehand in the DFT code, with the same PAW files. A threshold shift is the vacuum step of a blank, which is the same stack with a layer of HfO₂, less this stack's.", "check_against_measurements": "This method missed its check: for six elements, differences between mean shifts were 0.32 V off, where 0.25 was allowed and predicting no change gives 0.44. That supports a large change's direction, and not its size. The other quantities are unchecked. No measured shift was compared for Ag. Measured with Al alone, in other stacks: +40 mV for each 10¹⁴/cm² (Suarez-Segovia et al., IEEE Electron Device Letters), and +0.12 V for 0.56 nm of its oxide (Zheng et al., IEEE Transactions on Electron Devices, 2022).", "limits": "There is no silicon channel, gate metal or fixed charge, and the layer was put at the interface by hand. The potentials have no explicit long-range electrostatics. PET-MAD's energies favour large dipoles more than r²SCAN's do, so it probably exaggerates differences between layers. The slab's free faces can set its gap. The melt's height is fixed by an assumed volume for each oxide, which the added thickness mostly repeats.", "note": "This is one small glass. Its step scatters from glass to glass by 0.6 to 1.2 V, depending on the layer, so only the mean of many is a prediction. A state's shares are as the DFT code divides it among the atoms, and another division would give other shares.", "zero_of_the_shifts": "The blank only adds HfO₂ to HfO₂, which should shift nothing, yet its vacuum step lies 0.26 ± 0.05 V from that of the stack with no layer, for an unknown cause. So the zero of these shifts is unsure by about that much, and those from the blank were mostly more negative than the measured ones.", "threshold_shift_of_all_cells_V": {"mean": -0.353, "standard_error": 0.078, "cells": 125, "mean_from_the_stack_with_no_layer": -0.095}, "r2SCAN": {"vacuum_step_hafnia_less_silica_eV": -0.284, "slab_gap_eV": 3.579, "highest_filled_state_shares": {"O": 0.84, "Si": 0.0, "Hf": 0.03, "Al": 0.01, "Ag": 0.11}, "lowest_empty_state_shares": {"O": 0.55, "Si": 0.16, "Hf": 0.01, "Al": 0.01, "Ag": 0.26}, "threshold_shift_V": -0.6, "largest_force_left_eV_per_angstrom": 0.267, "dopants": {"Ag": {"effective_coordination_number": 4.35, "oxygen_bond_angstrom": 2.432, "share_of_its_oxygens_on_Si": 0.5, "share_of_its_oxygens_on_Hf": 0.4}, "Al": {"effective_coordination_number": 3.95, "oxygen_bond_angstrom": 1.763, "share_of_its_oxygens_on_Si": 0.11, "share_of_its_oxygens_on_Hf": 0.84}}, "Si_O_Si_bridges": 46, "oxygens_on_one_Si": 4, "O_O_bonds": 0}, "structure_from_the_learned_potentials": {"cell_angstrom": [10.5, 10.5, 29.0], "elements": "O Si O O O O Si O O O Si O O Si O O Si Si Si O O Si O O O Si Si O Si O O O Si O O Si Si O O Si O Si O Si O O O O Si Si O O Si O O Si O O Si O O O O O O O Si O O O Si O O O Hf O O O O O Hf O O Hf O O Hf O O O Hf O O O Hf O O O Hf O Hf O O O O O O O O O O O Hf O O Hf Hf Hf O O Hf O O Hf Hf Hf Hf Hf Hf Hf O O O Hf Hf Hf O O O O O O Hf O O Al Al Al O O O O Al O O O Ag O Al Al Ag O", "tags": "010010001011001101110100101100110100100110001000000100100001011101101111112212221112112212212112212111222112122222112122222121222111111121111212111111111111111111", "positions_angstrom": [[7.891, 5.193, 6.629], [9.322, 1.926, 10.786], [6.822, 0.282, 8.359], [1.609, 0.13, 8.31], [1.976, 1.539, 10.571], [0.536, 1.276, 6.188], [8.693, 3.921, 7.293], [8.406, 7.182, 8.33], [0.584, 9.681, 13.274], [0.491, 7.145, 8.223], [8.988, 4.696, 10.372], [7.843, 1.811, 10.167], [2.058, 3.404, 5.679], [9.74, 7.282, 9.269], [9.888, 6.027, 10.327], [7.17, 9.06, 10.162], [4.563, 2.6, 8.568], [2.141, 10.222, 13.552], [3.841, 4.307, 11.065], [7.488, 4.944, 10.861], [5.439, 8.671, 8.062], [9.588, 10.369, 13.198], [3.94, 5.146, 5.541], [1.858, 6.798, 5.95], [3.106, 5.455, 10.236], [4.308, 0.776, 6.239], [6.258, 5.952, 11.086], [3.088, 3.433, 19.731], [6.03, 9.64, 9.213], [7.02, 7.79, 6.156], [3.099, 9.606, 12.363], [4.265, 1.32, 12.068], [7.302, 1.797, 8.625], [9.506, 8.415, 10.441], [4.41, 7.724, 5.795], [0.564, 7.515, 6.626], [8.054, 8.444, 11.308], [9.622, 7.086, 5.999], [4.414, 2.258, 5.49], [2.781, 1.963, 11.953], [9.579, 1.02, 12.075], [1.221, 1.483, 9.112], [6.127, 2.892, 8.666], [3.434, 6.524, 6.276], [5.143, 4.994, 11.814], [3.928, 3.719, 7.613], [5.436, 10.142, 5.882], [4.317, 1.161, 7.831], [8.194, 6.815, 6.75], [3.628, 3.622, 6.024], [8.135, 2.38, 7.341], [2.72, 9.846, 14.999], [0.884, 2.815, 6.608], [3.536, 6.479, 7.886], [10.17, 1.42, 9.504], [1.424, 10.497, 6.688], [8.848, 4.271, 8.854], [2.868, 0.084, 5.951], [5.616, 8.594, 6.446], [9.653, 3.469, 11.194], [0.703, 9.109, 6.369], [7.124, 7.185, 11.889], [2.88, 3.572, 12.159], [4.909, 10.19, 10.236], [10.112, 3.799, 6.52], [4.095, 3.028, 10.055], [3.806, 6.738, 9.468], [1.507, 2.741, 8.125], [5.465, 6.557, 9.815], [8.49, 9.225, 12.67], [4.565, 10.238, 11.832], [3.258, 8.095, 9.99], [4.43, 3.431, 17.614], [6.589, 1.03, 19.907], [10.062, 0.654, 21.98], [8.314, 10.038, 21.693], [10.09, 0.875, 19.488], [6.562, 9.716, 23.505], [8.313, 7.315, 21.501], [8.31, 2.065, 21.494], [10.038, 4.87, 18.321], [4.804, 0.764, 17.869], [10.158, 6.13, 19.86], [4.811, 8.569, 23.082], [1.248, 3.822, 18.02], [7.509, 1.412, 17.192], [1.311, 8.571, 23.086], [1.31, 4.792, 21.696], [1.452, 6.324, 17.841], [4.811, 10.039, 21.691], [8.311, 3.316, 23.08], [8.375, 3.843, 17.942], [8.312, 4.79, 21.694], [3.004, 0.886, 19.852], [1.335, 7.627, 19.434], [3.062, 2.023, 23.449], [3.066, 7.275, 23.458], [9.906, 8.595, 19.64], [6.561, 5.904, 21.985], [1.242, 9.279, 18.087], [1.328, 2.326, 19.38], [2.138, 1.441, 17.443], [4.809, 4.791, 21.694], [6.558, 7.276, 23.453], [6.56, 2.024, 23.447], [2.998, 6.208, 19.88], [10.111, 5.522, 16.12], [4.808, 7.316, 21.498], [3.142, 8.718, 19.687], [4.809, 2.065, 21.494], [10.058, 2.022, 23.452], [1.311, 10.04, 21.693], [3.061, 0.654, 21.978], [1.308, 7.318, 21.503], [6.649, 10.108, 15.612], [6.599, 4.996, 17.923], [8.313, 8.568, 23.084], [3.054, 4.904, 18.321], [3.06, 9.717, 23.506], [1.308, 2.067, 21.496], [4.81, 3.316, 23.079], [10.063, 9.715, 23.509], [10.059, 7.273, 23.462], [3.076, 10.142, 18.163], [10.061, 5.906, 21.987], [8.144, 2.265, 19.253], [1.31, 3.318, 23.082], [6.563, 0.653, 21.978], [3.06, 5.906, 21.986], [6.526, 8.602, 14.263], [8.325, 6.455, 17.822], [4.775, 6.03, 17.967], [6.403, 3.447, 19.321], [8.101, 7.632, 19.449], [4.81, 7.577, 19.287], [4.841, 2.162, 19.408], [6.56, 4.464, 23.507], [6.608, 6.168, 19.823], [7.003, 5.171, 16.036], [1.981, 7.278, 15.285], [8.134, 7.599, 14.988], [10.06, 4.463, 23.51], [3.255, 2.645, 16.216], [3.059, 4.464, 23.509], [2.012, 1.352, 13.289], [3.419, 8.257, 15.556], [8.282, 0.185, 16.14], [5.875, 0.982, 16.481], [5.766, 9.648, 12.703], [4.899, 7.801, 14.766], [6.476, 8.654, 19.105], [2.594, 4.564, 16.028], [10.174, 9.915, 18.532], [4.804, 1.857, 15.409], [9.198, 9.67, 17.157], [3.939, 8.578, 17.253], [1.385, 8.629, 10.77], [10.003, 3.315, 19.701], [1.369, 5.872, 16.049], [8.414, 6.196, 15.965], [0.034, 8.473, 15.624], [9.121, 0.388, 14.624]]}, "structure_after_r2SCAN": {"cell_angstrom": [10.5, 10.5, 29.0], "elements": "O Si O O O O Si O O O Si O O Si O O Si Si Si O O Si O O O Si Si O Si O O O Si O O Si Si O O Si O Si O Si O O O O Si Si O O Si O O Si O O Si O O O O O O O Si O O O Si O O O Hf O O O O O Hf O O Hf O O Hf O O O Hf O O O Hf O O O Hf O Hf O O O O O O O O O O O Hf O O Hf Hf Hf O O Hf O O Hf Hf Hf Hf Hf Hf Hf O O O Hf Hf Hf O O O O O O Hf O O Al Al Al O O O O Al O O O Ag O Al Al Ag O", "tags": "010010001011001101110100101100110100100110001000000100100001011101101111112212221112112212212112212111222112122222112122222121222111111121111212111111111111111111", "positions_angstrom": [[7.891, 5.193, 6.629], [9.312, 1.905, 10.81], [6.822, 0.282, 8.359], [1.609, 0.13, 8.31], [1.94, 1.541, 10.588], [0.536, 1.276, 6.188], [8.693, 3.921, 7.293], [8.406, 7.182, 8.33], [0.459, 9.667, 13.095], [0.491, 7.145, 8.223], [9.032, 4.667, 10.373], [7.844, 1.829, 10.162], [2.058, 3.404, 5.679], [9.74, 7.282, 9.269], [9.908, 6.014, 10.316], [7.138, 8.996, 10.122], [4.563, 2.6, 8.568], [2.0, 10.124, 13.437], [3.832, 4.251, 11.077], [7.541, 4.882, 10.909], [5.439, 8.671, 8.062], [9.451, 10.311, 13.18], [3.94, 5.146, 5.541], [1.858, 6.798, 5.95], [3.101, 5.388, 10.224], [4.308, 0.776, 6.239], [6.265, 5.837, 11.048], [2.65, 3.098, 19.14], [6.03, 9.64, 9.213], [7.02, 7.79, 6.156], [2.938, 9.618, 12.202], [4.216, 1.249, 12.022], [7.302, 1.797, 8.625], [9.482, 8.387, 10.447], [4.41, 7.724, 5.795], [0.564, 7.515, 6.626], [8.014, 8.396, 11.267], [9.622, 7.086, 5.999], [4.414, 2.258, 5.49], [2.758, 1.92, 11.956], [9.439, 1.063, 12.165], [1.221, 1.483, 9.112], [6.127, 2.892, 8.666], [3.434, 6.524, 6.276], [5.146, 4.924, 11.805], [3.928, 3.719, 7.613], [5.436, 10.142, 5.882], [4.317, 1.161, 7.831], [8.194, 6.815, 6.75], [3.628, 3.622, 6.024], [8.135, 2.38, 7.341], [2.52, 9.557, 14.839], [0.884, 2.815, 6.608], [3.536, 6.479, 7.886], [10.174, 1.366, 9.543], [1.424, 10.497, 6.688], [8.848, 4.271, 8.854], [2.868, 0.084, 5.951], [5.616, 8.594, 6.446], [9.723, 3.444, 11.17], [0.703, 9.109, 6.369], [7.053, 7.136, 11.83], [2.875, 3.521, 12.18], [4.849, 10.237, 10.119], [10.112, 3.799, 6.52], [4.085, 2.987, 10.059], [3.855, 6.647, 9.464], [1.507, 2.741, 8.125], [5.504, 6.379, 9.731], [8.367, 9.219, 12.594], [4.437, 10.173, 11.69], [3.376, 7.995, 10.099], [3.935, 3.0, 17.008], [6.149, 0.724, 19.29], [9.634, 0.326, 21.348], [7.886, 9.71, 21.061], [9.697, 0.545, 18.917], [6.134, 9.388, 22.873], [7.885, 6.986, 20.869], [7.882, 1.736, 20.862], [9.648, 4.519, 17.706], [4.38, 0.346, 17.279], [9.793, 5.774, 19.228], [4.383, 8.24, 22.45], [0.842, 3.462, 17.374], [7.084, 1.079, 16.722], [0.883, 8.242, 22.454], [0.882, 4.463, 21.064], [1.057, 5.968, 17.191], [4.383, 9.711, 21.058], [7.883, 2.987, 22.448], [7.957, 3.527, 17.317], [7.884, 4.461, 21.061], [2.557, 0.536, 19.187], [0.926, 7.254, 18.824], [2.634, 1.695, 22.817], [2.638, 6.946, 22.826], [9.593, 8.254, 19.25], [6.133, 5.575, 21.352], [0.742, 8.916, 17.396], [0.914, 1.988, 18.748], [1.702, 1.095, 16.794], [4.381, 4.462, 21.062], [6.13, 6.947, 22.821], [6.132, 1.695, 22.815], [2.575, 5.867, 19.247], [9.74, 5.151, 15.466], [4.38, 6.987, 20.866], [2.665, 8.408, 19.075], [4.381, 1.736, 20.861], [9.63, 1.694, 22.82], [0.883, 9.712, 21.061], [2.633, 0.326, 21.346], [0.88, 6.989, 20.871], [6.3, 9.729, 15.197], [6.236, 4.724, 17.354], [7.885, 8.239, 22.452], [2.652, 4.528, 17.697], [2.632, 9.388, 22.874], [0.88, 1.739, 20.864], [4.382, 2.987, 22.447], [9.635, 9.386, 22.877], [9.631, 6.944, 22.83], [2.622, 9.789, 17.503], [9.633, 5.577, 21.355], [7.689, 1.979, 18.664], [0.882, 2.989, 22.45], [6.135, 0.324, 21.346], [2.632, 5.577, 21.354], [6.217, 8.197, 13.902], [7.997, 6.132, 17.24], [4.371, 5.632, 17.377], [5.949, 3.137, 18.682], [7.709, 7.423, 18.793], [4.358, 7.244, 18.667], [4.397, 1.806, 18.777], [6.132, 4.135, 22.875], [6.256, 5.881, 19.17], [6.602, 4.953, 15.435], [1.625, 6.947, 14.686], [7.918, 7.354, 14.584], [9.632, 4.134, 22.877], [2.804, 2.274, 15.538], [2.631, 4.135, 22.877], [1.988, 1.306, 13.336], [3.091, 7.814, 15.107], [7.852, -0.294, 15.929], [5.475, 0.654, 15.942], [5.604, 9.45, 12.475], [4.548, 7.405, 14.262], [6.003, 8.341, 18.552], [2.205, 4.214, 15.386], [9.765, 9.528, 18.106], [4.436, 1.495, 14.846], [8.42, 9.079, 17.11], [3.563, 8.105, 16.787], [1.413, 8.246, 10.842], [9.591, 2.989, 19.073], [0.992, 5.51, 15.416], [8.082, 5.846, 15.423], [-0.354, 8.093, 15.239], [9.037, 0.089, 14.687]]}, "run_times": ["melt and quench of 2 cells with the learned potential PET-MAD, 64 runs (162 atoms): 2,179 to 6,500 s each on 4 vCPUs (AMD EPYC, Intel Xeon).", "r²SCAN relaxation, 127 runs (162 atoms): 92 to 948 s each on 16 vCPUs (AMD EPYC, Intel Xeon).", "HSE06 single point, 4 runs (162 atoms): 328 to 1,134 s each on 16 vCPUs (AMD EPYC, Intel Xeon)."]}